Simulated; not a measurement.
{"formula": "Li6Pu2O7", "space_group": "P-1", "property": "relaxed structure and formation energy", "method": {"name": "r²SCAN", "program": "dft", "known_error": "On compounds of Pa to Cm in our tests, with or without rVV10, it missed over 50 measured formation enthalpies by 0.07 to 0.08 eV per atom and 147 volumes by 2.2% on average."}, "notes": ["The values with spin–orbit coupling rest on a further run, with no atom moved and the spins started along c. All the others leave it out. With Pa to Cm we haven't tested the coupling's effect on the formation energy against measurement, and it can differ much between functionals and between programs.", "The hull is built from a list of measured and predicted phases of these elements, in the same method. Most of those were relaxed by a learned potential and then loosely by DFT, which in a few left the potential's cell as it was.", "In our tests the cohesive energies of Th to Cm missed by up to 1 eV per atom.", "The density takes Pu's mass number as 244.", "A label such as Li1 counts that element's sites, in the structure's order.", "The formation energy is relative to bcc Li, distorted δ-Pu (not its usual form, antiferromagnetic in r²SCAN, unlike the real metal) and O₂ molecules.", "Our list of phases has no other structure of this formula, so none was compared.", "A partly filled 5f shell has several states in r²SCAN, and a calculation can end in one that is up to 0.1 eV per atom above the lowest, with another gap and another ranking of the magnetic orders.", "The moments on plutonium are the spins alone, without the orbital moment, which opposes the spin and is usually as large or larger. The real moments on plutonium, and their order, may be quite different, or they may vanish.", "Plutonium has no stable isotope, so this crystal is radioactive.", "Its gap is called direct or indirect in the zone of the magnetic cell, which is twice as large as the crystal's primitive cell and folds its bands. r²SCAN puts the filled 5f levels of plutonium too high and the empty ones too low, so the real gap may be much wider than r²SCAN's, as it was by 1.5 to 2 eV in our tests of three dioxides.", "r²SCAN can choose the wrong magnetic order, or give one to a crystal that really has none."], "caution": "Some of these results are doubtful; see the notes after them.", "values": {"formation_energy_eV_per_atom": -2.578, "energy_above_hull_meV_per_atom": 44, "cohesive_energy_eV_per_atom": 4.97, "band_gap_eV": 1.05, "gap_is_direct": false, "least_direct_gap_eV": 1.07, "density_g_per_cm3": 5.84, "volume_Å3_per_atom": 12.17, "magnetic_order": "antiferromagnetic", "kind_of_order_is_decided_in_this_method": true, "net_moment_μB_per_formula_unit": 0.0, "formation_energy_with_spin_orbit_eV_per_atom": -2.596, "band_gap_with_spin_orbit_eV": 0.97, "dimensions_of_bonding": 3, "is_polar": false, "nearest_neighbours_Å": {"Li–O": 1.89, "Pu–O": 2.13}, "neighbours": {"Li1": "4 O (2 at 1.95, 1 at 2.14 and 1 at 2.22 Å) [LiO₄, with angles of 91 to 153°]", "Li2": "4 O (3 at 1.89 to 1.95 and 1 at 2.54 Å) and 1 Li at 2.40 Å [LiO₄, with angles of 90 to 124°]", "Li3": "4 O at 1.91 to 2.05 Å [LiO₄, with angles of 96 to 130°]", "Pu": "6 O at 2.13 to 2.30 Å [PuO₆ octahedron, angles 76 to 110°]", "O1": "4 Li (2 at 2.14 and 2 at 2.54 Å) and 2 Pu at 2.30 Å", "O2": "4 Li (1 at 1.90, 2 at 1.95 and 1 at 1.96 Å) and 1 Pu at 2.13 Å", "O3": "3 Li (1 at 1.89, 1 at 2.04 and 1 at 2.22 Å) and 2 Pu at 2.24 and 2.27 Å", "O4": "3 Li (1 at 1.91, 1 at 1.95 and 1 at 2.05 Å) and 2 Pu at 2.25 and 2.28 Å"}, "shortest_distances_of_other_pairs_Å": {"Li–Pu": 2.96, "Pu–Pu": 3.44}, "lowest_mixture_of_other_formulas": [{"formula": "Li2O", "space_group": "Fm-3m", "share_of_atoms": 0.6, "formation_energy_eV_per_atom": -1.982, "structure_is_from": "the Materials Project"}, {"formula": "PuO2", "space_group": "Fm-3m", "share_of_atoms": 0.4, "formation_energy_eV_per_atom": -3.581, "structure_is_from": "the Materials Project"}], "energy_above_that_mixture_meV_per_atom": 44}, "structure": {"cell": {"a": 5.905, "b": 5.649, "c": 5.974, "alpha": 66.88, "beta": 86.46, "gamma": 85.48}, "sites": [["Li", "2i", 0.1714, 0.2116, 0.1602], ["Li", "2i", 0.1279, 0.4129, 0.6655], ["Li", "2i", 0.5286, 0.7674, 0.5724], ["Pu", "2i", 0.3321, 0.7454, 0.0585], ["O", "1a", 0, 0, 0], ["O", "2i", 0.1802, 0.4308, 0.3422], ["O", "2i", 0.34, 0.5032, 0.8378], ["O", "2i", 0.4515, -0.008, 0.2481]], "relaxed_in": "r²SCAN", "before_relaxation": {"source": "a calculated one from the Open Quantum Materials Database", "space_group": "P-1", "cell": {"a": 5.545, "b": 5.699, "c": 6.169, "alpha": 68.02, "beta": 86.66, "gamma": 79.88}, "sites": [["Li", "2i", 0.1254, 0.2668, 0.1734], ["Li", "2i", 0.1256, 0.372, 0.6759], ["Li", "2i", 0.4717, 0.777, 0.5779], ["Pu", "2i", 0.3553, 0.7468, 0.0756], ["O", "1a", 0, 0, 0], ["O", "2i", 0.2171, 0.458, 0.362], ["O", "2i", 0.2713, 0.5318, 0.854], ["O", "2i", 0.4623, 0.0024, 0.2493]]}}, "notes_on_the_results": {"notes": ["DFT reaches this structure both by itself and after a learned potential has taken the relaxation's first steps. No distortion of lower symmetry was looked for, except any that an order of spins or orbitals brings, so the crystal may be unstable against one.", "The crystal's relaxation moved far from the starting structure.", "Through its 4 O, Li1 shares edges with 2 Li and 3 Pu, and corners with 6 Li (Li–O–Li 105 to 180°) and 1 Pu. Through its 4 O, Li2 shares edges with 2 Li and 1 Pu, and corners with 7 Li (Li–O–Li 91 to 180°) and 4 Pu. Through its 4 O, Li3 shares edges with 2 Li and 2 Pu, and corners with 5 Li (Li–O–Li 91 to 172°) and 3 Pu. Through its 6 O, Pu shares edges with 6 Li and 2 Pu, and corners with 8 Li and 1 Pu (Pu–O–Pu 180°)."]}, "run_times": {"relaxation_and_ground_state": ["The learned potential PET-OMat, first guess at the structure, which DFT may not use (15 atoms): 12 s on 4 vCPUs (AMD EPYC).", "r²SCAN single point (15 atoms, 48 k-points, spin-polarised): 49 s on 4 vCPUs (Intel Xeon).", "r²SCAN single point, 35 runs (spin-polarised): from 16 s (15 atoms, 60 k-points) to 2.1 min (30 atoms, 90 k-points, light settings) on 16 vCPUs (Intel Xeon), summing to 30 min.", "r²SCAN relaxation, 4 runs (spin-polarised): from 25 s (15 atoms, 48 k-points, 2 steps) to 3.0 min (15 atoms, 60 k-points, 13 steps) on 16 vCPUs (Intel Xeon), summing to 8.4 min.", "r²SCAN single point with band energies, 3 runs (30 atoms, spin-polarised): from 29 s (18 k-points, bands at 15 k-points) to 2.5 min (120 k-points, bands at 135 k-points) on 16 vCPUs (Intel Xeon), summing to 4.9 min.", "r²SCAN+SOC single point with band energies (30 atoms, 18 k-points, bands at 15 k-points): 6.0 min on 16 vCPUs (Intel Xeon).", "Together these used 13 vCPU-hours."]}}